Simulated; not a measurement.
{"formula": "Hf2ZrNiPd3As4", "space_group": "Pm", "property": "relaxed structure and formation energy", "method": {"name": "r²SCAN", "program": "dft", "known_error": "On compounds other than oxides and halides in our tests, it missed measured formation enthalpies by 0.06 eV per atom and volumes by 1.6% on average. Its competing phases and elements may have used any of our builds. Put on one zero, their energies agreed within 0.13 meV per atom in nine of ten, but about one magnetic run in fifty ended in another state."}, "notes": ["A learned potential took the relaxation's first steps, and DFT finished it. No distortion of lower symmetry was looked for, except any that an order of spins or orbitals brings, so the crystal may be unstable against one.", "The values with spin–orbit coupling rest on a further run, with no atom moved. All the others leave it out.", "The hull is built from a list of measured and predicted phases of these elements, in the same method. Most of those were relaxed by a learned potential and then loosely by DFT, which in a few left the potential's cell as it was.", "In our tests the cohesive energies of 22 transition metals missed by 0.4 eV per atom on average, and a compound carries its elements' errors in proportion.", "The states at the Fermi level are averaged over about 0.1 eV.", "A label such as Hf1 counts that element's sites, in the structure's order.", "The formation energy is relative to hcp Hf, ω-Zr (lower in r²SCAN than its usual form), ferromagnetic fcc Ni, fcc Pd (ferromagnetic in r²SCAN, unlike the real metal; the moments lower that metal by about 10 meV per Pd atom) and black As (not its usual form).", "Our list of phases has no other structure of this formula, so none was compared."], "values": {"formation_energy_eV_per_atom": -0.851, "energy_above_hull_meV_per_atom": 18, "cohesive_energy_eV_per_atom": 5.11, "band_gap_eV": 0.0, "states_at_fermi_level_per_eV_per_atom": 0.09, "unenhanced_sommerfeld_coefficient_mJ_per_K2_per_mol_of_atoms": 0.21, "density_g_per_cm3": 9.67, "volume_Å3_per_atom": 17.58, "magnetic_order": "none", "formation_energy_with_spin_orbit_eV_per_atom": -0.848, "band_gap_with_spin_orbit_eV": 0.0, "states_at_fermi_level_with_spin_orbit_per_eV_per_atom": 0.09, "dimensions_of_bonding": 3, "is_polar": true, "nearest_neighbours_Å": {"Ni–As": 2.43, "Pd–As": 2.49, "Hf–As": 2.59, "Zr–As": 2.72}, "neighbours": {"Hf1": "5 As (1 at 2.59, 2 at 2.70 and 2 at 2.76 Å), 4 Pd (2 at 3.01, 1 at 3.04 and 1 at 3.26 Å), 2 Ni at 3.08 Å and 2 Zr at 3.40 and 3.46 Å", "Hf2": "5 As (2 at 2.75, 1 at 2.86 and 2 at 2.87 Å), 1 Ni at 2.84 Å, 5 Pd (2 at 2.91, 2 at 2.96 and 1 at 3.20 Å) and 2 Zr at 3.52 Å [1 more As at 3.77 Å]", "Zr": "5 As (2 at 2.72, 1 at 2.78 and 2 at 2.83 Å), 4 Pd (1 at 2.88, 2 at 3.01 and 1 at 3.21 Å), 2 Ni at 2.96 Å and 4 Hf (1 at 3.40, 1 at 3.46 and 2 at 3.52 Å) [1 more As at 3.77 Å]", "Ni": "4 As (1 at 2.43, 2 at 2.47 and 1 at 2.60 Å), 2 Pd at 2.72 Å, 3 Hf (1 at 2.84 and 2 at 3.08 Å) and 2 Zr at 2.96 Å [NiAs₄ tetrahedron, angles 98 to 116°]", "Pd1": "4 As (1 at 2.49, 2 at 2.59 and 1 at 2.69 Å), 2 Pd at 2.91 Å, 3 Hf (2 at 2.96 and 1 at 3.04 Å) and 1 Zr at 3.21 Å", "Pd2": "4 As (1 at 2.49, 2 at 2.51 and 1 at 2.60 Å), 2 Ni at 2.72 Å, 1 Zr at 2.88 Å and 3 Hf (2 at 2.91 and 1 at 3.26 Å) [PdAs₄ tetrahedron, angles 101 to 115°]", "Pd3": "4 As (2 at 2.50, 1 at 2.56 and 1 at 2.69 Å), 2 Pd at 2.91 Å, 2 Zr at 3.01 Å and 3 Hf (2 at 3.01 and 1 at 3.20 Å) [PdAs₄ tetrahedron, angles 91 to 119°]", "As1": "2 Ni at 2.47 Å, 2 Pd at 2.49 and 2.60 Å and 3 Hf (1 at 2.59 and 2 at 2.87 Å)", "As2": "4 Pd (1 at 2.49, 2 at 2.50 and 1 at 2.69 Å), 2 Hf at 2.75 Å and 1 Zr at 2.78 Å", "As3": "1 Ni at 2.43 Å, 3 Pd (2 at 2.59 and 1 at 2.69 Å), 2 Zr at 2.72 Å and 3 Hf (2 at 2.76 and 1 at 2.86 Å)", "As4": "3 Pd (2 at 2.51 and 1 at 2.56 Å), 1 Ni at 2.60 Å, 2 Hf at 2.70 Å and 2 Zr at 2.83 Å"}, "shortest_distances_of_other_pairs_Å": {"Hf–Hf": 3.87, "Zr–Zr": 3.87, "Ni–Ni": 3.87}, "lowest_mixture_of_other_formulas": [{"formula": "Hf3Pd4As4", "space_group": "Pm", "share_of_atoms": 0.651, "formation_energy_eV_per_atom": -0.847, "structure_is_from": "OQMD"}, {"formula": "Zr2Ni3As3", "space_group": "Pnma", "share_of_atoms": 0.242, "formation_energy_eV_per_atom": -0.861, "structure_is_from": "OQMD"}, {"formula": "Zr3Pd4As4", "space_group": "Pm", "share_of_atoms": 0.064, "formation_energy_eV_per_atom": -0.934, "structure_is_from": "OQMD"}, {"formula": "ZrAs", "space_group": "P6_3/mmc", "share_of_atoms": 0.026, "formation_energy_eV_per_atom": -1.332, "structure_is_from": "the Materials Project"}, {"formula": "HfPd3", "space_group": "P6_3/mmc", "share_of_atoms": 0.017, "formation_energy_eV_per_atom": -0.881, "structure_is_from": "the Materials Project"}], "energy_above_that_mixture_meV_per_atom": 18}, "structure": {"cell": {"a": 6.571, "b": 3.874, "c": 7.593, "beta": 89.9}, "sites": [["Hf", "1a", 0, 0, 0], ["Hf", "1b", 0.4273, 0.5, 0.4912], ["Zr", "1a", 0.5048, 0, 0.8716], ["Ni", "1b", 0.3335, 0.5, 0.1267], ["Pd", "1a", 0.118, 0, 0.6134], ["Pd", "1a", 0.5909, 0, 0.2435], ["Pd", "1b", 0.8202, 0.5, 0.7396], ["As", "1a", 0.2001, 0, 0.2933], ["As", "1a", 0.7147, 0, 0.5528], ["As", "1b", 0.2189, 0.5, 0.8222], ["As", "1b", 0.7232, 0.5, 0.0658]], "relaxed_in": "r²SCAN", "before_relaxation": {"source": "a calculated one from the Open Quantum Materials Database", "space_group": "Pm", "cell": {"a": 6.59, "b": 3.898, "c": 7.661, "beta": 90.1}, "sites": [["Hf", "1a", 0, 0, 0], ["Hf", "1b", 0.4273, 0.5, 0.4936], ["Zr", "1a", 0.5048, 0, 0.8715], ["Ni", "1b", 0.3307, 0.5, 0.1278], ["Pd", "1a", 0.1182, 0, 0.6146], ["Pd", "1a", 0.5904, 0, 0.2448], ["Pd", "1b", 0.8201, 0.5, 0.7403], ["As", "1a", 0.1981, 0, 0.2952], ["As", "1a", 0.7157, 0, 0.5531], ["As", "1b", 0.2182, 0.5, 0.8226], ["As", "1b", 0.7231, 0.5, 0.0672]]}}, "notes_on_the_results": {"notes": ["Through its 5 As, Hf1 shares edges with 2 Hf, 2 Zr, 2 Ni and 4 Pd, and corners with 4 Hf (Hf–As–Hf 133 to 136°), 4 Zr, 2 Ni and 6 Pd. Through its 5 As, Hf2 shares edges with 2 Hf, 2 Zr, 1 Ni and 5 Pd, and corners with 4 Hf (Hf–As–Hf 133 to 136°), 3 Ni and 5 Pd. Through its 5 As, Zr shares edges with 4 Hf, 2 Zr, 2 Ni and 4 Pd, and corners with 4 Hf and 8 Pd. Through its 4 As, Ni shares edges with 3 Hf, 2 Zr and 2 Pd, and corners with 5 Hf, 2 Ni (Ni–As–Ni 103°) and 6 Pd. Through its 4 As, Pd1 shares edges with 3 Hf, 1 Zr and 2 Pd, and corners with 5 Hf, 3 Zr, 4 Ni and 4 Pd (Pd–As–Pd 97 to 119°). Through its 4 As, Pd2 shares edges with 3 Hf, 1 Zr and 2 Ni, and corners with 3 Hf, 3 Zr and 8 Pd (Pd–As–Pd 101 to 129°). Through its 4 As, Pd3 shares edges with 3 Hf, 2 Zr and 2 Pd, and corners with 3 Hf, 2 Zr, 2 Ni and 6 Pd (Pd–As–Pd 102 to 129°).", "No lower state came from starting with parallel or opposed spins.", "It has no gap, as the valence and conduction bands overlap, by at least 0.35 eV.", "With spin–orbit coupling it has no gap, as the valence and conduction bands overlap by at least 0.32 eV. Without it there is none, as they overlap by at least 0.35 eV. The two overlaps come from different k-points, so a change in them needn't all be the coupling's."]}, "run_times": {"relaxation_and_ground_state": ["The learned potential PET-OMat, first guess at the structure, which DFT may not use (11 atoms): 15 s on 4 vCPUs (AMD EPYC).", "r²SCAN single point, 5 runs (11 atoms): from 22 s (168 k-points, light settings) to 41 s (54 k-points, spin-polarised) on 4 vCPUs (AMD EPYC), summing to 2.5 min.", "r²SCAN single point, 8 runs: from 16 s (11 atoms, 168 k-points, spin-polarised, light settings) to 44 s (22 atoms, 96 k-points, spin-polarised, light settings) on 16 vCPUs (AMD EPYC), summing to 3.9 min.", "r²SCAN relaxation (11 atoms, 192 k-points, 6 steps): 29 s on 16 vCPUs (AMD EPYC).", "r²SCAN single point with band energies, 3 runs (11 atoms, 216 k-points): from 18 s (bands at 34 k-points) to 53 s (bands at 1,081 k-points) on 16 vCPUs (AMD EPYC), summing to 1.8 min.", "r²SCAN single point with band energies (11 atoms, 216 k-points, bands at 25 k-points): 43 s on 4 vCPUs (AMD EPYC).", "r²SCAN single point with density of states (11 atoms, 96 k-points, 768-point k-mesh for the density of states): 22 s on 16 vCPUs (AMD EPYC).", "r²SCAN+SOC single point with density of states (11 atoms, 96 k-points, 768-point k-mesh for the density of states): 84 s on 16 vCPUs (AMD EPYC).", "r²SCAN+SOC single point with band energies (11 atoms, 96 k-points, bands at 16 k-points): 34 s on 16 vCPUs (AMD EPYC).", "Together these used 2.5 vCPU-hours."]}}